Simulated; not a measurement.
{"material": "amorphous Ni₅₀W₅₀", "family": "amorphous metals", "design": {"base": "Ni", "second": "W", "second_percent": 50, "third": null, "third_percent": 0, "fourth": null, "fourth_percent": 0}, "nominal_atomic_percent": {"Ni": 50.0, "W": 50.0}, "method": "One cell of this glass, which learned potentials quenched from the melt and DFT then relaxed. One cell's values scatter about the glass's. So fast a quench leaves more disorder than a real glass has, and the composition may really crystallise or unmix. VASP then calculated the cells in r²SCAN at one k-point, without spin. A cell counts as relaxed if no force is over 0.15 eV/Å. For the moduli, our DFT code relaxed the atoms of this cell further, to a tolerance of 0.01 eV/Å, in r²SCAN at one k-point, at VASP's volume and with spin treated as in VASP. Atoms moved by up to 0.32 Å, so the moduli are of a slightly different structure from the other values'. Our DFT code then relaxed the atoms again under each of six strains, at ±1%. A cell gives no moduli if an atom then moves by over 0.15 Å. One k-point is coarse for a metal, so a finer mesh could move the moduli either way. The moduli are Voigt's averages, an upper bound. Neighbours are counted within the mean of their solid-angle shells, and their means are over the atoms. The mean bond length averages each kind of bond's median. The formation energy is from the elements' crystals and molecules, whose runs had their own cutoff and k-meshes, with no correction.", "check_against_measurements": {"summary": "Against measurements on amorphous metals, this method's mean error, and its root-mean-square error in a change, were: density 3% high and 9% (31 cases); Young's modulus 9% low and 17% (58 cases, and 2 with no value). Over amorphous materials of all sorts, they were 1% high and 2% for 50 bond lengths, and 1% high and 13% for 53 coordination numbers. No formation energy or thermal conductivity was compared. Magnetisations were compared almost only for alloys rich in Fe, Co and Ni. The spins start parallel, so a dilute alloy can keep a moment here and really be no ferromagnet, as Co₄₅Y₅₅ did, with 0.12 T. Moduli for which DFT relaxed the atoms under strain, as here, weren't compared with measurements. In those that were, a learned potential proposed how the atoms shift, which relaxes them less fully, and so gives stiffer values. So this record's method is probably further below measured moduli, on average, than that comparison shows.", "properties": {"density": {"bar": "missed, with an error in a change of 9%, against a bar of 5.5% and 80% for predicting no change", "least_change_taken_as_resolved": "10%"}, "Young's modulus": {"bar": "unchecked", "least_change_taken_as_resolved": "22%"}}}, "atoms_in_the_cell": {"Ni": 50, "W": 50}, "density_g_per_cm3": 15.127, "youngs_modulus_gpa": 172.019, "mean_coordination": 12.34, "mean_bond_length_angstrom": 2.671, "formation_energy_ev_per_atom": 0.208, "bulk_modulus_gpa": 266.713, "shear_modulus_gpa": 61.766, "failures": [], "structure_from_the_learned_potential": {"cubic_cell_side_angstrom": 11.011, "positions_angstrom": {"Ni": [[8.501, 4.144, 0.941], [8.661, 0.601, 4.373], [8.44, 3.248, 9.358], [2.669, 2.913, 4.444], [3.903, 7.535, 3.935], [1.781, 0.713, 3.516], [1.387, 8.529, 0.775], [10.983, 10.954, 4.955], [10.381, 2.628, 1.079], [7.745, 9.381, 8.29], [3.582, 4.857, 9.535], [6.605, 1.897, 4.819], [7.203, 7.591, 3.724], [9.738, 6.146, 8.506], [3.359, 7.539, 1.616], [4.822, 9.314, 5.461], [0.983, 10.231, 7.093], [8.34, 4.597, 7.27], [2.284, 9.673, 2.522], [3.44, 6.339, 7.573], [0.035, 8.433, 5.234], [5.71, 8.032, 1.89], [5.357, 1.655, 0.152], [3.978, 9.674, 9.219], [3.068, 8.725, 7.246], [8.248, 10.381, 10.467], [0.245, 3.085, 6.007], [3.248, 0.778, 10.387], [6.379, 1.448, 2.473], [8.285, 6.373, 5.451], [8.379, 0.817, 8.447], [5.617, 5.783, 3.174], [9.494, 4.288, 4.865], [10.57, 1.134, 7.338], [8.028, 5.186, 3.256], [5.503, 8.795, 7.699], [1.027, 4.683, 4.416], [4.5, 9.677, 3.058], [7.29, 8.704, 5.898], [6.259, 3.954, 1.466], [5.889, 3.687, 10.041], [0.212, 7.557, 10.038], [8.97, 9.223, 4.241], [9.68, 7.02, 3.567], [10.332, 7.262, 1.261], [5.179, 6.67, 9.109], [10.119, 9.746, 8.769], [9.387, 7.97, 6.977], [10.412, 9.693, 0.225], [4.531, 2.59, 6.131]], "W": [[5.568, 6.939, 5.685], [1.74, 3.017, 2.125], [10.627, 4.915, 2.392], [4.108, 2.418, 8.769], [7.748, 1.875, 0.162], [2.968, 7.513, 9.892], [8.345, 2.802, 3.016], [1.464, 3.28, 10.312], [8.763, 2.272, 6.15], [6.607, 10.993, 6.489], [3.721, 0.996, 1.956], [10.218, 5.137, 10.704], [8.343, 8.872, 1.695], [7.59, 6.448, 1.292], [2.372, 3.819, 7.178], [7.451, 5.529, 9.877], [6.19, 8.483, 10.384], [1.223, 7.298, 3.119], [10.911, 9.647, 2.773], [3.823, 3.536, 0.65], [6.75, 4.35, 5.306], [6.039, 0.079, 9.31], [2.331, 9.564, 4.965], [8.808, 7.86, 10.143], [5.393, 4.752, 7.599], [1.129, 0.617, 0.857], [2.143, 6.806, 5.597], [0.775, 7.919, 7.703], [4.902, 3.205, 3.317], [6.286, 10.487, 1.115], [4.927, 6.004, 0.48], [3.783, 9.666, 0.56], [10.761, 2.176, 3.718], [6.715, 10.207, 3.794], [1.988, 1.227, 5.974], [7.276, 6.947, 7.743], [4.023, 0.117, 7.281], [10.728, 5.885, 6.218], [10.252, 1.066, 10.055], [1.616, 1.413, 8.576], [9.133, 0.41, 1.78], [10.59, 3.611, 8.308], [1.275, 5.595, 8.787], [4.351, 0.658, 4.533], [1.71, 5.767, 0.588], [1.485, 9.936, 9.649], [3.975, 4.966, 5.251], [9.259, 10.308, 6.495], [6.588, 2.399, 7.641], [2.99, 5.293, 2.859]]}}, "structure_relaxed_by_dft": {"cubic_cell_side_angstrom": 11.0, "positions_angstrom": {"Ni": [[8.457, 4.115, 0.935], [8.617, 0.579, 4.316], [8.386, 3.233, 9.359], [2.783, 2.873, 4.253], [3.879, 7.478, 3.933], [1.75, 0.702, 3.463], [1.391, 8.5, 0.744], [10.93, 10.934, 4.883], [10.345, 2.664, 1.065], [7.735, 9.347, 8.301], [3.573, 4.866, 9.528], [6.606, 1.853, 4.829], [7.213, 7.547, 3.732], [9.752, 6.099, 8.557], [3.372, 7.587, 1.609], [4.831, 9.266, 5.439], [0.932, 10.23, 7.009], [8.407, 4.582, 7.261], [2.26, 9.676, 2.471], [3.444, 6.384, 7.569], [0.06, 8.397, 5.251], [5.713, 7.98, 1.916], [5.343, 1.639, 0.188], [3.886, 9.948, 9.166], [3.063, 8.772, 7.229], [8.236, 10.353, 10.479], [0.207, 3.193, 6.052], [3.091, 0.915, 10.535], [6.39, 1.365, 2.498], [8.303, 6.372, 5.475], [8.399, 0.821, 8.446], [5.604, 5.78, 3.201], [9.519, 4.345, 4.818], [10.621, 1.178, 7.248], [7.991, 5.145, 3.249], [5.443, 8.775, 7.763], [1.106, 4.624, 4.4], [4.454, 9.626, 3.043], [7.295, 8.693, 5.941], [6.237, 3.994, 1.457], [5.902, 3.698, 10.035], [0.203, 7.51, 10.055], [8.936, 9.206, 4.272], [9.678, 6.987, 3.616], [10.308, 7.237, 1.297], [5.188, 6.627, 9.11], [10.102, 9.714, 8.764], [9.4, 7.947, 7.026], [10.386, 9.633, 0.219], [4.521, 2.6, 6.11]], "W": [[5.583, 6.935, 5.651], [1.686, 3.033, 2.042], [10.601, 4.927, 2.448], [4.163, 2.358, 8.873], [7.749, 1.835, 0.183], [3.022, 7.62, 9.846], [8.341, 2.779, 3.016], [1.458, 3.233, 10.244], [8.751, 2.264, 6.116], [6.628, 10.958, 6.524], [3.713, 1.088, 2.019], [10.242, 5.084, 10.758], [8.326, 8.863, 1.68], [7.597, 6.436, 1.306], [2.381, 3.783, 7.188], [7.466, 5.553, 9.902], [6.153, 8.484, 10.364], [1.236, 7.262, 3.091], [10.878, 9.552, 2.783], [3.812, 3.55, 0.636], [6.778, 4.336, 5.322], [6.097, 0.127, 9.274], [2.346, 9.594, 4.929], [8.806, 7.847, 10.123], [5.319, 4.713, 7.608], [0.988, 0.596, 0.943], [2.107, 6.786, 5.614], [0.806, 7.933, 7.751], [5.073, 3.253, 3.402], [6.255, 10.397, 1.127], [4.91, 6.027, 0.483], [3.728, 9.773, 0.543], [10.74, 2.235, 3.777], [6.677, 10.14, 3.798], [1.921, 1.29, 5.857], [7.249, 6.883, 7.729], [4.055, 0.137, 7.09], [10.767, 5.835, 6.274], [10.27, 1.027, 10.039], [1.75, 1.406, 8.417], [9.175, 0.385, 1.773], [10.56, 3.52, 8.389], [1.289, 5.598, 8.769], [4.326, 0.656, 4.518], [1.736, 5.808, 0.521], [1.43, 9.964, 9.648], [3.951, 4.964, 5.237], [9.274, 10.308, 6.507], [6.572, 2.397, 7.579], [2.985, 5.283, 2.794]]}}, "run_times": ["tight r²SCAN relaxation in our DFT code, 6 runs (100 atoms): 51 to 85 s each on 16 vCPUs (AMD EPYC, Intel Xeon).", "r²SCAN relaxations in our DFT code at a strain of each sign, 23 runs (100 atoms): 59 to 227 s each on 16 vCPUs (AMD EPYC, Intel Xeon)."]}